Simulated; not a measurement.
{"formula": "SrCuGa4", "space_group": "Cmcm", "property": "optical response and colour of a metal", "method": {"name": "r²SCAN", "program": "dft", "known_error": "In our tests on 21 metals, its reflectance near 633 nm missed the measured one by 4 percentage points in the median, but by 19 to 28 in copper, TiN and AuAl₂, and in an earlier test by 38 in VN."}, "notes": ["The spectrum is that of independent particles, without local fields or spin–orbit coupling. The free electrons' damping isn't calculated, but taken as 0.1 eV. The transitions between bands are smeared by 0.1 eV, and their lifetimes, which would smooth peaks and dips, are left out.", "A reflectance is a flat surface's at normal incidence, and the colour is that of its mirror reflection in daylight. They and ε are means over polarisations. The film is free-standing and has that mean ε, and the sunlight is AM1.5G. The sphere is far smaller than the wavelength, and a value for a range is a mean over photon energy.", "The lowest plasmon is taken as the first energy at which ε₁ rises through zero with an ε₂ under 2, or under 5 if that zero is sharp. The strongest peak of energy loss can lie far higher. Over 8 eV ε₁ often grazes zero, so the plasmon can be many eV wide, and another zero could have counted. Its energy hasn't been tested against measurement."], "values": {"unscreened_plasma_energy_of_free_electrons_eV": 5.46, "least_unscreened_plasma_energy_over_polarisations_eV": 5.03, "polarisation_of_plasmon_and_onset": "along a", "lowest_plasmon_eV": 13.29, "interband_onset_eV": null, "reflectance_percent": {"450 nm": 69, "550 nm": 73, "633 nm": 74, "650 nm": 74}, "permittivity_at_633_nm": {"ε1": -21, "ε2": 26}, "interband_ε2": {"0.5 eV": 112, "0.75 eV": 73, "1 eV": 55, "1.25 eV": 51, "1.5 eV": 41, "2 eV": 24, "3 eV": 11, "5 eV": 4.4}, "plasmonic_quality_−ε1/ε2_at_633_nm": 0.79, "colour_CIELAB": {"L*": 88, "a*": 0, "b*": 3, "C*": 3}, "sunlight_absorbed_by_an_opaque_piece_percent": 26, "daylight_through_a_10_nm_film_percent": 17, "width_of_hyperbolic_range_eV": 0.0, "absorption_of_a_small_sphere_in_water_um2_per_um3": {"400 to 700 nm": 12, "700 to 1350 nm": 2.8}, "mean_interband_ε2_from_800_to_2500_nm": 63}, "structure": {"cell": {"a": 4.228, "b": 15.878, "c": 6.803}, "sites": [["Sr", "4c", 0, 0.3807, 0.25], ["Cu", "4c", 0, 0.7245, 0.25], ["Ga", "4a", 0, 0, 0], ["Ga", "4c", 0, 0.5722, 0.25], ["Ga", "8f", 0, 0.1854, 0.0572]], "relaxed_in": "r²SCAN", "starting_structure": "a calculated one from the Alexandria database"}, "ground_state": {"method": "r²SCAN", "program": "dft", "energy_above_hull_meV_per_atom": 107, "magnetic_order": "none"}, "notes_on_the_results": {"notes": ["The free electrons' plasma energy is 5.46 eV (6.0 along a, 5.0 along b and 5.3 along c). The plasmon is given for light polarised along a, where the crystal conducts best. With the transitions between bands, the lowest plasmon lies at 13.29 eV, where that polarisation's ε₁ rises through zero and ε₂, with the free electrons' part, is 0.30.", "Up to 8 eV, the mean ε₂ of the transitions between bands has a local peak of 113 at 0.5 eV. For light polarised along a, the ε₂ of the transitions between bands is already over 1 at 0.3 eV, the lowest energy that is looked at, so no onset is given. A clear window, in which it stays under 1 just above the plasmon, is looked for only where the plasmon lies under 5 eV.", "At 633 nm, depending on the polarisation, it reflects 75% along a, 76% along b and 71% along c, a contrast of 5 points.", "The absorption of a small sphere of it in water has no strong, clear peak between 0.5 and 5 eV, but rises to 115 μm² per μm³ by 5 eV. The sphere's plasmon needs ε₁ near −3.5 and a small ε₂."]}, "run_times": {"this_property": ["r²SCAN single point with independent-particle optics (12 atoms, 320 k-points, 80-point k-mesh for the optics, 160 bands, k·p interpolation between the k-points): 79 s on 4 vCPUs (AMD EPYC)."]}}